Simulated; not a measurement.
{"material": "amorphous Zr₀.₈Er₀.₂O₁.₉ on monolayer MoS₂", "family": "amorphous insulators on monolayer channels", "design": {"channel": "MoS2", "host": "Zr", "guest": "Er", "share": 0.2, "nitrogen": 0}, "what": "one periodic stack of amorphous Zr₀.₈Er₀.₂O₁.₉ and monolayer MoS₂, with two interfaces", "formula": "Er8Mo12Zr32H8O80S24", "method": "A stack is periodic, with one perfect trigonal prismatic sheet of 12 formula units between the two faces of a film of the insulator. The film was melted and quenched alone by the learned potential PET-MAD, with every mass set to 25 u, and four hydrogens on each face, which extra anions balance (two H₂O in an oxide). Restraints kept it within 21 Å, the anions apart, and each hydrogen on an anion near its face. That potential, with D3's dispersion, laid the sheet on the film and set the stack's height. Then r²SCAN+rVV10 relaxed its atoms for up to about eight steps at Γ, and r²SCAN at one other k-point lined up the sheet and the film's middle by the potentials at their atoms. The insulator's edges are medians over 6 cells of the glass alone, which PET-MAD quenched and r²SCAN relaxed. They are from PBE0 with 1/ε∞ of exact exchange, in one snapshot of PET-MAD's zero-point and 300 K vibrations. The sheet is cut from the 2H crystal, as r²SCAN+rVV10 relaxes that. Its edges are the free sheet's in HSE06, each moved as spin–orbit coupling moves r²SCAN's. The code is our DFT code, but for the crystal, the spin–orbit shifts and the glass's ε∞, which are VASP's.", "check_against_measurements": {"summary": "This method failed its check, against 20 barriers for holes by photoemission on MoS₂ and WS₂ of one or more layers. A change of insulator was 1.31 eV off (root mean square), where 0.5 was allowed and predicting no change gives 1.28. The values were 1.0 eV off, and the worst, one each of TiO₂ and ZnO, 2.5 eV. Three changes of channel on silica were 0.95 eV off, against 0.57. Six conduction edges by internal photoemission were from 0.4 eV too low to 1.4 eV too high. These figures are from before hydrogen was tethered to the anions in the melt. The channel's gap, which the barrier for electrons subtracts, is unchecked, as are the density, the permittivity and the bonds.", "properties": {}}, "known_limit": "Where our DFT code holds a lanthanide's 4f shell in the core, it uses pslibrary's PAW files with an added f projector. That projector was set by agreement with VASP, so a repeat in VASP isn't wholly independent.", "caveats": ["The barriers rest on the dipoles of the film's faces, which the potential and the assumed amount of hydrogen set, and the standard errors leave that out. The potential feels no long-range field, and nothing keeps a film unpolarised. So a stack's barriers are for the film's middle, between faces whose own can differ by 2 eV. An insulator that is grown on a sheet may meet it quite differently, and its screening of the sheet's gap isn't included.", "A stack has a gap if r²SCAN gives it over 0.3 eV at its one k-point. The others are averaged in, and the mean is unsound if they are the majority.", "The learned potential treated Er as Y. DFT has Er with its 4f shell in the core, so the edges leave out any 4f levels.", "By our own rule, a cell is partly crystallised if its cations' strongest Bragg peak is over half a perfect crystal's. Glassy ones have 0.15 to 0.4 of it, and some lie between.", "The hybrid's gaps of these glasses can miss those of real films by about 2 eV either way. Silica's is 9.9 eV against a measured 8.9 (Afanas'ev and Stesmans, 2000).", "The quick quench leaves defects in some films, such as molecules of water, or silicon with under four anions."], "against_photoemission": "This very pair wasn't compared. In the check's ZrO₂ on monolayer MoS₂, the barrier for holes is 1.51 eV below one group's measured value. In the check's ZrO₂ on multilayer MoS₂, the barrier for holes is 0.23 eV above one group's measured value. Those two groups' measurements conflict by about 1.7 eV, once the calculated change with thickness is allowed for. This design may miss by another amount.", "this_stack": {"electron_barrier_ev": 2.425, "hole_barrier_ev": 1.081, "r2scan_gap_at_one_k_point_ev": 2.089}, "mean_of_all_stacks": {"electron_barrier_ev": 2.247, "hole_barrier_ev": 1.257, "percent_with_a_gap": 100.0}, "partly_crystallised": false, "strongest_bragg_peak_of_the_cations": 0.284, "closest_pair_across_without_hydrogen": {"atoms": "S–O", "angstrom": 2.92}, "hydrogens_on_no_anion": 0, "oxygens_with_two_or_more_hydrogens": 0, "quench_ps": 14.1, "structure_from_learned_potential": {"lattice_angstrom": [[11.0, 0.0, 0.0], [-5.5, 9.526, 0.0], [0.0, 0.0, 23.995]], "sites_fractional": [["Mo", 0.1675, 0.6648, 0.0669], ["S", 0.835, 0.3323, 0.0019], ["S", 0.8342, 0.3302, 0.1315], ["Mo", 0.3337, 0.9969, 0.0663], ["S", 0.9995, 0.6637, 0.0028], ["S", 0.0014, 0.6644, 0.1323], ["Mo", 0.1693, 0.1644, 0.0671], ["S", 0.8342, 0.8314, 0.0025], ["S", 0.8344, 0.8316, 0.1325], ["Mo", 0.3348, 0.4976, 0.0667], ["S", 0.0012, 0.1626, 0.0032], ["S", 0.0033, 0.1656, 0.1312], ["Mo", 0.499, 0.8293, 0.066], ["S", 0.1686, 0.499, 0.0022], ["S", 0.1681, 0.4979, 0.1314], ["Mo", 0.5006, 0.331, 0.0668], ["S", 0.1669, 0.9969, 0.0021], ["S", 0.1686, 0.9978, 0.1318], ["Mo", 0.6676, 0.6655, 0.0675], ["S", 0.3342, 0.3309, 0.0019], ["S", 0.3351, 0.3317, 0.132], ["Mo", 0.834, 0.9966, 0.0673], ["S", 0.5013, 0.6635, 0.0016], ["S", 0.4994, 0.6647, 0.1317], ["Mo", 0.6677, 0.1645, 0.066], ["S", 0.3338, 0.8311, 0.0016], ["S", 0.3344, 0.8315, 0.1312], ["Mo", 0.8349, 0.4979, 0.0676], ["S", 0.5007, 0.1647, 0.0016], ["S", 0.5009, 0.1631, 0.1304], ["Mo", 0.0007, 0.8305, 0.0674], ["S", 0.669, 0.4993, 0.0034], ["S", 0.6677, 0.4984, 0.1319], ["Mo", 0.0015, 0.3314, 0.0666], ["S", 0.668, 0.9973, 0.0017], ["S", 0.6635, 0.995, 0.1301], ["Zr", 0.7355, 0.3531, 0.8182], ["O", 0.8502, 0.8177, 0.5217], ["O", 0.1244, 0.1331, 0.6001], ["Zr", 0.0851, 0.0782, 0.7948], ["Zr", 0.3595, 0.7673, 0.5673], ["O", 0.7733, 0.3023, 0.3897], ["Zr", 0.1223, 0.5012, 0.8531], ["Zr", 0.186, 0.3543, 0.4292], ["O", 0.266, 0.8679, 0.5281], ["O", 0.6714, 0.8968, 0.3797], ["Zr", 0.7287, 0.0941, 0.5528], ["O", 0.7503, 0.7963, 0.2771], ["Zr", 0.4379, 0.5369, 0.5202], ["O", 0.1691, 0.2286, 0.2591], ["O", 0.5979, 0.6563, 0.4594], ["O", 0.9732, 0.6629, 0.494], ["Zr", 0.3198, 0.4483, 0.7777], ["O", 0.7183, 0.5999, 0.3761], ["O", 0.0613, 0.3763, 0.6514], ["O", 0.2345, 0.6889, 0.3522], ["O", 0.1608, 0.4912, 0.2717], ["O", 0.7559, 0.2172, 0.488], ["O", 0.6864, 0.8265, 0.8198], ["O", 0.8939, 0.0877, 0.3294], ["O", 0.8751, 0.3586, 0.2826], ["O", 0.643, 0.4349, 0.8744], ["O", 0.7975, 0.6112, 0.7823], ["O", 0.0981, 0.916, 0.8172], ["O", 0.4059, 0.8065, 0.6485], ["O", 0.3537, 0.5401, 0.3899], ["O", 0.2164, 0.35, 0.5212], ["O", 0.6386, 0.3774, 0.6567], ["O", 0.4856, 0.4219, 0.5722], ["O", 0.778, 0.0903, 0.7168], ["O", 0.2481, 0.9271, 0.7085], ["Er", 0.3914, 0.9207, 0.3425], ["Zr", 0.0271, 0.5391, 0.324], ["O", 0.3071, 0.6024, 0.7244], ["O", 0.9449, 0.2105, 0.5613], ["Zr", 0.3215, 0.8026, 0.7272], ["O", 0.2541, 0.9217, 0.4148], ["O", 0.1473, 0.6981, 0.8866], ["O", 0.7755, 0.5898, 0.5855], ["O", 0.2183, 0.0819, 0.4924], ["Zr", 0.6628, 0.3705, 0.5738], ["O", 0.6663, 0.6726, 0.6764], ["O", 0.7035, 0.164, 0.8333], ["Zr", 0.0929, 0.4197, 0.5636], ["Er", 0.9891, 0.0444, 0.5241], ["O", 0.9212, 0.0933, 0.8274], ["O", 0.147, 0.627, 0.5527], ["Zr", 0.0105, 0.2611, 0.2829], ["O", 0.5055, 0.9422, 0.7594], ["O", 0.8815, 0.4338, 0.5591], ["O", 0.6728, 0.1892, 0.6088], ["O", 0.8064, 0.9729, 0.6032], ["Zr", 0.9855, 0.6541, 0.5844], ["Zr", 0.0386, 0.4881, 0.7168], ["O", 0.0485, 0.9493, 0.3077], ["Zr", 0.8584, 0.4224, 0.4636], ["O", 0.5216, 0.3072, 0.3557], ["Zr", 0.3192, 0.2216, 0.5562], ["Zr", 0.3527, 0.2672, 0.2923], ["Zr", 0.6977, 0.9382, 0.2955], ["O", 0.2514, 0.2517, 0.8071], ["O", 0.0635, 0.066, 0.7113], ["O", 0.4948, 0.207, 0.5251], ["Zr", 0.8674, 0.7514, 0.325], ["O", 0.3088, 0.5514, 0.5855], ["Zr", 0.3984, 0.025, 0.4824], ["O", 0.0335, 0.3168, 0.8942], ["O", 0.501, 0.9664, 0.424], ["O", 0.2603, 0.257, 0.3686], ["Zr", 0.5783, 0.8409, 0.456], ["O", 0.3452, 0.117, 0.6192], ["Zr", 0.8107, 0.6831, 0.4601], ["Er", 0.1668, 0.6928, 0.4532], ["O", 0.5282, 0.5271, 0.7935], ["Er", 0.4447, 0.6126, 0.6575], ["Zr", 0.7035, 0.0063, 0.7918], ["O", 0.1294, 0.6643, 0.7729], ["O", 0.0667, 0.4398, 0.4715], ["O", 0.5453, 0.298, 0.2515], ["O", 0.608, 0.0786, 0.3114], ["O", 0.8363, 0.3718, 0.737], ["O", 0.9546, 0.653, 0.2893], ["O", 0.7662, 0.9864, 0.4846], ["O", 0.0326, 0.1477, 0.4402], ["Zr", 0.1626, 0.9988, 0.6556], ["Zr", 0.6907, 0.6553, 0.8423], ["O", 0.3994, 0.3862, 0.4593], ["Zr", 0.6765, 0.2786, 0.317], ["O", 0.3749, 0.6875, 0.4866], ["O", 0.579, 0.3032, 0.7623], ["O", 0.927, 0.4913, 0.8466], ["Er", 0.6345, 0.1906, 0.6982], ["Er", 0.8307, 0.1336, 0.4097], ["O", 0.7058, 0.4668, 0.4806], ["O", 0.3203, 0.5569, 0.8465], ["O", 0.5683, 0.7166, 0.5718], ["Zr", 0.9979, 0.7095, 0.8306], ["O", 0.4108, 0.4254, 0.7016], ["O", 0.4762, 0.7985, 0.2894], ["Zr", 0.6129, 0.4841, 0.7217], ["O", 0.5262, 0.9441, 0.5288], ["O", 0.1, 0.395, 0.78], ["O", 0.9952, 0.8389, 0.6161], ["O", 0.8284, 0.1034, 0.2357], ["O", 0.938, 0.8357, 0.4048], ["Er", 0.9553, 0.1486, 0.6572], ["O", 0.308, 0.0519, 0.303], ["O", 0.974, 0.5688, 0.3999], ["O", 0.0563, 0.628, 0.658], ["Zr", 0.5099, 0.4725, 0.3893], ["Zr", 0.7627, 0.768, 0.603], ["O", 0.0516, 0.3493, 0.3637], ["Er", 0.1395, 0.0343, 0.398], ["Zr", 0.3448, 0.5979, 0.3103], ["O", 0.4464, 0.482, 0.3026], ["O", 0.8675, 0.7203, 0.8845], ["H", 0.5508, 0.2801, 0.2124], ["H", 0.0435, 0.0169, 0.2835], ["H", 0.7931, 0.1251, 0.2028], ["H", 0.2062, 0.9926, 0.294], ["H", 0.2352, 0.7782, 0.8972], ["H", 0.9517, 0.1789, 0.8508], ["H", 0.6822, 0.4472, 0.9114], ["H", 0.0842, 0.2885, 0.9186]]}, "structure_after_r2scan": {"lattice_angstrom": [[11.0, 0.0, 0.0], [-5.5, 9.526, 0.0], [0.0, 0.0, 23.995]], "sites_fractional": [["Mo", 0.1826, 0.6378, 0.0705], ["S", 0.8501, 0.3049, 0.0051], ["S", 0.8503, 0.3048, 0.1347], ["Mo", 0.3494, 0.9705, 0.0702], ["S", 0.0154, 0.6375, 0.0056], ["S", 0.0168, 0.6378, 0.1362], ["Mo", 0.1839, 0.1377, 0.0705], ["S", 0.8503, 0.8048, 0.0057], ["S", 0.8502, 0.8051, 0.1362], ["Mo", 0.3507, 0.471, 0.0705], ["S", 0.0171, 0.137, 0.0053], ["S", 0.0169, 0.1373, 0.135], ["Mo", 0.5152, 0.8031, 0.0695], ["S", 0.1847, 0.4725, 0.0057], ["S", 0.1834, 0.4707, 0.1353], ["Mo", 0.517, 0.3046, 0.0705], ["S", 0.1825, 0.9702, 0.0053], ["S", 0.1836, 0.9711, 0.1358], ["Mo", 0.6839, 0.639, 0.0708], ["S", 0.3504, 0.3043, 0.0052], ["S", 0.3505, 0.3043, 0.1358], ["Mo", 0.8497, 0.9705, 0.0704], ["S", 0.5172, 0.6368, 0.0048], ["S", 0.5162, 0.6383, 0.1356], ["Mo", 0.6833, 0.137, 0.0699], ["S", 0.3484, 0.8038, 0.0049], ["S", 0.3497, 0.804, 0.1353], ["Mo", 0.8505, 0.4717, 0.0708], ["S", 0.5166, 0.1379, 0.005], ["S", 0.517, 0.1366, 0.1349], ["Mo", 0.0162, 0.8042, 0.0708], ["S", 0.6845, 0.4722, 0.0063], ["S", 0.684, 0.4723, 0.1357], ["Mo", 0.017, 0.3042, 0.07], ["S", 0.6833, 0.9704, 0.0046], ["S", 0.6802, 0.9672, 0.1344], ["Zr", 0.7313, 0.3643, 0.8165], ["O", 0.849, 0.828, 0.5203], ["O", 0.1152, 0.1375, 0.5982], ["Zr", 0.0839, 0.0867, 0.7924], ["Zr", 0.3526, 0.7741, 0.5656], ["O", 0.7716, 0.3028, 0.3893], ["Zr", 0.116, 0.5058, 0.8523], ["Zr", 0.1807, 0.3611, 0.4296], ["O", 0.2579, 0.8724, 0.5249], ["O", 0.6704, 0.9078, 0.3803], ["Zr", 0.7216, 0.0993, 0.5524], ["O", 0.7514, 0.8119, 0.2758], ["Zr", 0.4316, 0.5437, 0.5205], ["O", 0.1653, 0.2356, 0.2596], ["O", 0.5926, 0.6622, 0.4596], ["O", 0.9681, 0.6673, 0.4919], ["Zr", 0.3163, 0.4594, 0.7757], ["O", 0.7131, 0.6099, 0.3739], ["O", 0.0548, 0.3799, 0.6505], ["O", 0.2315, 0.6951, 0.3541], ["O", 0.1578, 0.4998, 0.2717], ["O", 0.7519, 0.2233, 0.4876], ["O", 0.6849, 0.8364, 0.8154], ["O", 0.8904, 0.0962, 0.3307], ["O", 0.8719, 0.3675, 0.2832], ["O", 0.6409, 0.4493, 0.8729], ["O", 0.7957, 0.6202, 0.7796], ["O", 0.0973, 0.9249, 0.8155], ["O", 0.3997, 0.8132, 0.6468], ["O", 0.351, 0.5441, 0.3907], ["O", 0.21, 0.3571, 0.5215], ["O", 0.6395, 0.3886, 0.6551], ["O", 0.4784, 0.4267, 0.5717], ["O", 0.7774, 0.104, 0.714], ["O", 0.2385, 0.9315, 0.7067], ["Er", 0.3842, 0.925, 0.3423], ["Zr", 0.0255, 0.5512, 0.3224], ["O", 0.3014, 0.6106, 0.722], ["O", 0.9388, 0.2169, 0.5605], ["Zr", 0.3186, 0.8131, 0.7252], ["O", 0.2468, 0.9287, 0.4125], ["O", 0.1486, 0.7075, 0.8851], ["O", 0.7664, 0.5965, 0.5806], ["O", 0.2066, 0.0854, 0.4913], ["Zr", 0.6541, 0.3755, 0.572], ["O", 0.6609, 0.6806, 0.6742], ["O", 0.7021, 0.1758, 0.8293], ["Zr", 0.0864, 0.4267, 0.5635], ["Er", 0.981, 0.0524, 0.5234], ["O", 0.919, 0.101, 0.8248], ["O", 0.1412, 0.6338, 0.5512], ["Zr", 0.0081, 0.27, 0.2847], ["O", 0.504, 0.9552, 0.7558], ["O", 0.8741, 0.4402, 0.5577], ["O", 0.6648, 0.1952, 0.6079], ["O", 0.8014, 0.9805, 0.6021], ["Zr", 0.9774, 0.659, 0.5819], ["Zr", 0.0369, 0.4968, 0.7148], ["O", 0.0494, 0.9607, 0.3107], ["Zr", 0.8539, 0.4282, 0.4619], ["O", 0.5195, 0.3129, 0.3575], ["Zr", 0.3104, 0.2278, 0.5536], ["Zr", 0.3471, 0.2704, 0.2935], ["Zr", 0.694, 0.9494, 0.2961], ["O", 0.2493, 0.2617, 0.8038], ["O", 0.0573, 0.0738, 0.7093], ["O", 0.4865, 0.213, 0.5229], ["Zr", 0.8642, 0.7618, 0.324], ["O", 0.3034, 0.5594, 0.5859], ["Zr", 0.3911, 0.0308, 0.4803], ["O", 0.0319, 0.3254, 0.8959], ["O", 0.4917, 0.9685, 0.4226], ["O", 0.2545, 0.2574, 0.3696], ["Zr", 0.5722, 0.8466, 0.4553], ["O", 0.3373, 0.1233, 0.6166], ["Zr", 0.806, 0.6905, 0.4593], ["Er", 0.1607, 0.698, 0.4521], ["O", 0.5247, 0.5349, 0.7915], ["Er", 0.4414, 0.6248, 0.656], ["Zr", 0.7014, 0.0167, 0.7885], ["O", 0.1251, 0.6727, 0.7708], ["O", 0.0632, 0.449, 0.4708], ["O", 0.5401, 0.3022, 0.2521], ["O", 0.5994, 0.0836, 0.3101], ["O", 0.8348, 0.3827, 0.7362], ["O", 0.9544, 0.6659, 0.288], ["O", 0.7603, 0.9925, 0.4844], ["O", 0.0257, 0.1539, 0.4407], ["Zr", 0.1556, 0.0052, 0.6535], ["Zr", 0.6897, 0.6657, 0.8388], ["O", 0.3922, 0.3901, 0.4606], ["Zr", 0.6717, 0.2842, 0.3182], ["O", 0.3676, 0.6926, 0.4856], ["O", 0.5768, 0.3118, 0.7598], ["O", 0.9231, 0.5006, 0.8468], ["Er", 0.6412, 0.2067, 0.6969], ["Er", 0.8267, 0.1373, 0.411], ["O", 0.6988, 0.4714, 0.4755], ["O", 0.3148, 0.567, 0.8443], ["O", 0.5622, 0.724, 0.5711], ["Zr", 0.9972, 0.7187, 0.8292], ["O", 0.4074, 0.4382, 0.699], ["O", 0.4732, 0.8041, 0.2918], ["Zr", 0.6078, 0.4927, 0.7191], ["O", 0.519, 0.9504, 0.5274], ["O", 0.0959, 0.4022, 0.779], ["O", 0.9871, 0.8424, 0.6152], ["O", 0.8258, 0.1179, 0.2353], ["O", 0.9316, 0.8431, 0.4045], ["Er", 0.9513, 0.1546, 0.6548], ["O", 0.3102, 0.0563, 0.299], ["O", 0.9677, 0.5756, 0.398], ["O", 0.0478, 0.6312, 0.6554], ["Zr", 0.5074, 0.4768, 0.3913], ["Zr", 0.7585, 0.776, 0.6012], ["O", 0.0513, 0.3587, 0.3641], ["Er", 0.1296, 0.0386, 0.4002], ["Zr", 0.342, 0.6031, 0.3116], ["O", 0.4411, 0.4847, 0.3038], ["O", 0.8649, 0.7293, 0.8822], ["H", 0.5352, 0.2598, 0.2163], ["H", 0.0464, 0.0271, 0.2849], ["H", 0.7849, 0.1629, 0.214], ["H", 0.2067, 0.9981, 0.2943], ["H", 0.242, 0.7867, 0.8889], ["H", 0.9487, 0.1866, 0.8475], ["H", 0.6846, 0.4651, 0.9092], ["H", 0.0748, 0.2845, 0.9184]]}, "definitions": "The barrier for holes is the channel's valence edge less the insulator's, and that for electrons is the insulator's conduction edge less the channel's. By our own rule, the glass's valence edge passes over one filled level for every 20 anions, which in oxides usually puts it 0.2 to 0.7 eV under the highest, and with nitrogen can put it further. Its conduction edge passes over up to as many empty levels that are spread over fewer than ten atoms.", "run_times": ["r²SCAN and HSE06 on the channel in our DFT code, 2 runs (3 to 12 atoms): 8 to 30 s each on 16 vCPUs (AMD EPYC, Intel Xeon).", "melt, quench and vibrations of the glass with PET-MAD, 6 runs (87 atoms): 1,726 to 1,826 s each on 4 vCPUs (AMD EPYC).", "r²SCAN relaxation of the glass in our DFT code, 6 runs (87 atoms): 86 to 186 s each on 16 vCPUs (AMD EPYC).", "levels of the glass in our DFT code, once with HSE06 and twice with dielectric-dependent PBE0, 6 runs (87 atoms): 162 to 444 s each on 16 vCPUs (AMD EPYC, Intel Xeon).", "melt and quench of the film with PET-MAD, 16 runs (128 atoms): 2,053 to 2,733 s each on 4 vCPUs (AMD EPYC).", "relaxation of the sheet on the film with PET-MAD and D3, 16 runs (164 atoms): 289 to 742 s each on 4 vCPUs (AMD EPYC, Intel Xeon).", "r²SCAN+rVV10 relaxation of the stack in our DFT code, 16 runs (164 atoms): 76 to 183 s each on 16 vCPUs (AMD EPYC, Intel Xeon)."]}